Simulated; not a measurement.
{"fragment": "SiH3", "formula": "SiH3", "covered_by": "Si*, 24 in the cell, or 15.3 a nm²", "face": "IrSi(011)", "about": "Part of a network of reactions for the thermal atomic layer deposition of IrSi on itself. The slab was cut from the crystal at rev-vdW-DF2's lattice (a = 5.556, b = 3.295, c = 6.265 Å), and is 7.4 Å thick, with its lowest 50% of atoms held and Si outermost. In rev-vdW-DF2 it had the lowest surface energy, by only 1 to 3%, of 38 endings of 9 low-index faces that aren't polar, each in its smallest cell, at chemical potentials midway between those of the film's equilibria with its two neighbouring solids. In rev-vdW-DF2's tests of this slab with Cl, CO and an adatom, a finer k-mesh than the energies' moved an energy of adsorption by up to 0.03 eV (1.6%), and more held layers by 0.07 eV (4.1%), where the percentages are of those energies' mean size.", "method": "Plane-wave PAW DFT in our DFT code. rev-vdW-DF2 made the structures and vibrations, from starts that learned potentials proposed, and r²SCAN+rVV10, optB88-vdW and RPBE are single points on those structures. optB88-vdW is close kin to rev-vdW-DF2, so their agreement shows little. RPBE has no dispersion, so it binds large fragments too weakly, to the slab and to each other. A star marks what is adsorbed. Energies are electronic, with no zero-point energy unless they say so. PET-MAD ran with D3 dispersion. The slab is Ir48Si48, with its lowest 48 atoms held, in a cell of 1.57 nm² by 27.5 Å, with a dipole correction. Its k-mesh is 2×2 shifted for structures and 2×2 shifted for energies, which are extrapolated from a Gaussian smearing of 0.2 eV. Each energy had a search for lower electronic states. rev-vdW-DF2's also tested for a magnet, and the other methods have spin only where it found one. In a bond or a structure the slab's atoms are marked (s) and the layer's (l), and z is from the slab's highest atom under the layer alone. Atoms count as bonded within 1.22 times the sum of their covalent radii plus 0.1 Å, and hollows of different stacking aren't told apart. Wavenumbers are with the slab held still, so by the reduced mass the stretch of a bond to one of its atoms is too low, by up to about half where that atom is much the lighter. The layer is held still too, so the stretch of a heavy atom's bond to one of its light atoms can be several times too low. The layer serves as the surface. Its atoms stay near their places in the lowest arrangement found in which all touch the slab, and none of the slab's moves by over about 1.8 Å. Each energy is taken against that layer alone. Whatever the equation names is added to the whole layer. Whether such a layer would form, or last at a process's temperature, isn't tested here.", "the_layer_alone_in_rev-vdW-DF2": {"copies_by_their_bonds": {"Si to 2 Ir and 1 Si": 7, "Si to 1 Si": 7, "Si to 1 Ir and 1 Si": 6, "Si to 1 Ir and 2 Si": 3, "Si to 2 Ir": 1}, "contacts_of_bonding_length_between_copies": {"Si–Si": 36}}, "known_errors": ["Against 9 binding energies of H, O and small molecules on Ru, Rh and Ir, derived from measurements, the mean absolute error was 0.33 eV (29% of the mean size) in rev-vdW-DF2, 0.49 (43%) in r²SCAN+rVV10, 0.33 (29%) in optB88-vdW and 0.29 (25%) in RPBE. In rev-vdW-DF2, all of them were too strong. RPBE's error is mostly that of NH₃ and two alkanes, which it binds too weakly or not at all. In rev-vdW-DF2, 7 differences between them of over 0.2 eV (0.61 on average) were 25% off, and 100% had the right sign. So rev-vdW-DF2 missed our pass mark (0.2 eV and 25%, with differences under 50% off and 85% right in sign). Trends between faces are barely tested. No measured case had a halogen, a precursor or a large ligand, or was on Mo or a compound.", "That check is of clean faces. Among spectators only two values were checked, water's binding among O on Ru and CO's barrier to burning among O on Rh (with 0.44 of a layer, against the measured 0.5), and the mean absolute error was 0.18 eV (20% of the mean size) in rev-vdW-DF2, 0.33 (37%) in r²SCAN+rVV10, 0.18 (21%) in optB88-vdW and 0.27 (30%) in RPBE. These are too few for a pass.", "A lower arrangement may exist. A fragment that is no step's reactant has seldom had such a start.", "Of 161 random states and tops on covered faces, a search twice as long from another seed found one lower by over 0.1 eV for 29 (18%), by 1.12 eV at most, and only a higher one for 25. It found one for 1 of the 2 that had none.", "In 14 random cases with no spin in the narrower cells, VASP's r²SCAN+rVV10 gave the saddles' heights over their two ends within 0.008 eV of this program's on average (1.0% of their mean size), and 0.04 eV at worst."], "search": "The learned potential PET-MAD relaxed 32 starts, and then 16 changes to the lowest. Another learned potential relaxed the lowest again, with more starts. DFT relaxed 3 of the proposed structures.", "reaction": "SiH4(g) → SiH3* + 0.5 H2(g)", "its_energy_eV": {"covered": {"rev-vdW-DF2": -0.93, "r²SCAN+rVV10": -1.09, "optB88-vdW": -0.93, "RPBE": -0.57, "range": "0.52 eV, 59% of their mean size (0.16 eV without RPBE)", "signs": "agree"}, "clean": {"rev-vdW-DF2": -1.43, "r²SCAN+rVV10": -1.68, "optB88-vdW": -1.28, "RPBE": -0.9}}, "rise_from_the_clean_face_eV": {"rev-vdW-DF2": 0.5, "r²SCAN+rVV10": 0.59, "optB88-vdW": 0.35, "RPBE": 0.33, "range": "0.26 eV, 59% of their mean size (0.24 eV without RPBE)", "signs": "agree"}, "in_rev-vdW-DF2": {"bonded": "Si to 1 Si", "bonded_on_the_clean_face": "Si to 2 Ir; H to 1 Ir", "bonds_to_the_slab_Å": {"Si1–Si(l)": [2.35]}, "own_bonds_Å": {"Si1–H2": 1.5, "Si1–H3": 1.49, "Si1–H4": 1.5}, "bader_charge_e": 0.08, "bader_charges_e": {"Si1": 2.01, "H2": -0.65, "H3": -0.64, "H4": -0.64}, "work_function_eV": {"the_layer_alone": 4.74, "with_it": 4.64}, "wavenumbers_cm-1": "68 82 117 281 471 472 821 898 902 2131 2145 2151", "structure_Å": "Si1 0.00 0.00 4.28; H2 -1.48 -0.17 4.15; H3 0.51 -0.89 5.36; H4 0.30 1.42 4.62; Si(l) 1.03 -0.52 2.22"}, "doubts": ["Some of these results are doubtful; see the notes after them."], "notes_on_the_results": {"doubts": ["In rev-vdW-DF2 2 of 5 starts of SiH3* on the clean face didn't stay as they were. The lowest of those became SiH2* + H*, 0.30 eV below the given state, which may be short-lived.", "The layer itself may not last. In rev-vdW-DF2 a structure of it in which a copy rose out of contact with the slab lay 0.23 eV lower, and was set aside."]}, "run_times": ["a search for a fragment's layers with the learned potential PET-MAD (132 atoms): 5,184 s on 16 vCPUs (AMD EPYC).", "anneals by molecular dynamics, and relaxations with a learned potential, and not DFT (120 atoms): 86 s on one shared H100.", "relaxations with a learned potential, and not DFT, 2 runs (120 to 124 atoms): 2 to 10 s each on one shared H100.", "rev-vdW-DF2 relaxation of a slab in our DFT code, 7 runs (120 to 124 atoms): 141 to 932 s each on 16 vCPUs (AMD EPYC, Intel Xeon).", "rev-vdW-DF2 single point on a slab in our DFT code, with a search for lower electronic states, 4 runs (120 to 124 atoms): 59 to 459 s each on 16 vCPUs (AMD EPYC, Intel Xeon).", "a search for a fragment's poses with the learned potential PET-MAD (124 atoms): 192 s on 16 vCPUs (AMD EPYC).", "r²SCAN+rVV10 single point on a slab in our DFT code, with a search for lower electronic states, 2 runs (120 to 124 atoms): 219 to 376 s each on 16 vCPUs (AMD EPYC, Intel Xeon).", "optB88-vdW single point on a slab in our DFT code, with a search for lower electronic states, 2 runs (120 to 124 atoms): 71 to 88 s each on 16 vCPUs (Intel Xeon).", "RPBE single point on a slab in our DFT code, with a search for lower electronic states, 2 runs (120 to 124 atoms): 53 to 157 s each on 16 vCPUs (Intel Xeon).", "rev-vdW-DF2 force constants of an adsorbate by finite differences in our DFT code (124 atoms): 964 s on 16 vCPUs (Intel Xeon)."]}